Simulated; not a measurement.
{"formula": "C18H15N5O", "space_group": "P-1", "property": "Bader charges", "method": {"name": "r²SCAN+rVV10, with Bader's analysis of the density", "program": "our DFT code", "known_error": "In our tests on over 100 crystals, our DFT code's and VASP's mean charges of an element differed by 0.01 e in the median, and by about 0.3 e at most, in perchlorates, where our DFT code's match a calculation with all the electrons."}, "notes": ["Sites are numbered by element in the order of the structure's list, and are given only where an element's atoms differ by 0.05 e or more.", "A Bader charge is not an oxidation state: in a salt it's usually smaller, and in an alloy it also counts how the atoms share the space.", "Our own script averages the atoms' charges, and gives any maximum of the density on a bond between two like atoms of a non-metal or metalloid to those atoms.", "The remaining notes are on the crystal's structure and ground state.", "In a crystal of molecules, the gap in r²SCAN+rVV10 was typically 35 to 45% narrower than by G₀W₀ in our tests."], "caution": "The crystal's structure or ground state is in some doubt; see the notes after the results.", "structure": {"cell": {"a": 7.566, "b": 9.452, "c": 11.349, "alpha": 105.14, "beta": 103.2, "gamma": 100.52}, "sites": [["C", "2i", 0.025, 0.3108, 0.3471], ["C", "2i", 0.0919, 0.4674, 0.3929], ["C", "2i", 0.1061, 0.5047, 0.7793], ["C", "2i", 0.1148, 0.7561, 0.7693], ["C", "2i", 0.1403, 0.8802, 0.1979], ["C", "2i", 0.1346, 0.8884, 0.0773], ["C", "2i", 0.181, 0.6596, 0.8336], ["C", "2i", 0.1977, 0.919, 0.8186], ["C", "2i", 0.2636, 0.0058, 0.0643], ["C", "2i", 0.2721, 0.023, 0.9417], ["C", "2i", 0.3331, 0.1421, 0.8119], ["C", "2i", 0.3831, 0.0935, 0.2933], ["C", "2i", 0.357, 0.2469, 0.6333], ["C", "2i", 0.3866, 0.1122, 0.1769], ["C", "2i", 0.405, 0.4892, 0.199], ["C", "2i", 0.4072, 0.2602, 0.7629], ["C", "2i", 0.4299, 0.3687, 0.5965], ["C", "2i", 0.4675, 0.6044, 0.1524], ["H", "2i", 0.0419, 0.7901, 0.2103], ["H", "2i", 0.0291, 0.8055, 0.9951], ["H", "2i", 0.0803, 0.2415, 0.4011], ["H", "2i", 0.123, 0.7559, 0.4329], ["H", "2i", 0.1587, 0.4282, 0.8266], ["H", "2i", 0.2013, 0.522, 0.4829], ["H", "2i", 0.2293, 0.9141, 0.4318], ["H", "2i", 0.211, 0.9491, 0.6405], ["H", "2i", 0.2937, 0.7055, 0.9224], ["H", "2i", 0.2603, 0.1454, 0.5624], ["H", "2i", 0.3119, 0.3821, 0.1335], ["H", "2i", 0.3947, 0.3617, 0.4965], ["H", "2i", 0.4239, 0.5894, 0.0513], ["H", "2i", 0.4836, 0.1716, 0.3809], ["H", "2i", 0.4859, 0.2076, 0.1732], ["O", "2i", 0.1843, 0.8613, 0.4884], ["N", "2i", 0.0279, 0.5597, 0.3325], ["N", "2i", 0.2629, 0.9791, 0.3051], ["N", "2i", 0.2338, 0.9987, 0.7385], ["N", "2i", 0.3559, 0.1603, 0.935], ["N", "2i", 0.4559, 0.4997, 0.3225]], "relaxed_in": "r²SCAN+rVV10", "starting_structure": "a measured one from the Crystallography Open Database"}, "values": {"mean_charges_e": {"C": 0.28, "H": 0.18, "O": -1.29, "N": -1.3}, "charges_of_unlike_sites_e": {"C1": -0.02, "C2": 0.57, "C3": 0.55, "C4": 0.0, "C5": 0.55, "C6": -0.03, "C7": -0.04, "C8": 0.44, "C9": -0.01, "C10": 0.49, "C11": 1.06, "C12": 0.55, "C13": -0.04, "C14": -0.02, "C15": 0.56, "C16": -0.01, "C17": 0.55, "C18": -0.04, "H1": 0.05, "H2": 0.06, "H3": 0.08, "H4": 0.62, "H5": 0.05, "H6": 0.07, "H7": 0.62, "H8": 0.56, "H9": 0.09, "H10": 0.08, "H11": 0.07, "H12": 0.08, "H13": 0.07, "H14": 0.08, "H15": 0.09, "N1": -1.32, "N2": -1.32, "N3": -1.36, "N4": -1.24, "N5": -1.28}, "mean_basin_volumes_Å3": {"C": 10.0, "H": 5.4, "O": 21.2, "N": 15.6}}, "ground_state": {"method": "r²SCAN+rVV10", "program": "our DFT code", "energy_above_hull_meV_per_atom": 200, "magnetic_order": "none"}, "notes_on_the_results": {"notes": ["The basins leave out 3% of the cell, where the density is under 0.001 electrons per bohr³.", "The remaining notes are on the crystal's structure and ground state.", "Its volume ends 8% smaller and its cell's a ends 7% shorter than in the measured structure from which it began. The calculation leaves out thermal and zero-point expansion."]}, "run_times": {"this_property": ["Our DFT code, r²SCAN+rVV10 single point with Bader charges (78 atoms, 60 k-points): 70 s on 16 vCPUs (Intel Xeon)."]}}